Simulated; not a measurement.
{"material": "amorphous Ti₂₉W₂₇Nb₂₄La₂₀ oxide", "family": "optical oxide films and glasses", "design": {"base": "La", "second": "W", "second_percent": 27, "third": "Nb", "third_percent": 24, "fourth": "Ti", "fourth_percent": 29}, "nominal_atomic_percent": {"La": 6.08, "Nb": 7.29, "O": 69.6, "Ti": 8.81, "W": 8.21}, "method": "One cell of this glass, which learned potentials quenched from the melt and DFT then relaxed. One cell's values scatter about the glass's. Springs kept the hot anions from pairing. So fast a quench leaves more disorder than a real glass has, and the composition may really crystallise or unmix. VASP then calculated the cells in r²SCAN+rVV10 at one k-point, without spin. A cell counts as relaxed if no force is over 0.15 eV/Å. A learned potential proposes how the ions follow a strain or a field, and directions in which it slides are pinned. That can leave one cell's modulus a fifth too high. The moduli are Voigt's averages, an upper bound. Neighbours are counted within 1.32 times the cation's usual distance to its three nearest anions, and their means are over the cations. The mean bond length averages each kind of bond's median. The formation energy is from the elements' crystals and molecules, whose runs had their own cutoff and k-meshes, with no correction. The electrons' responses are plain r²SCAN's. The spectrum is of independent electrons on a finer mesh, with the empty bands raised by HSE06's shift. Tauc's line is fitted where α is 30,000 to 200,000 per cm, and no gap is given where it ends well below the cells' lowest transitions. The index is at 633 nm, from ε∞ in a finite field, with that spectrum's dispersion.", "check_against_measurements": {"summary": "Against measurements on dense films and bulk glasses of oxides and oxynitrides, this method's mean error, and its root-mean-square error in a change, were: density 1% low and 5% (45 cases); Young's modulus 18% low and 21% (29 cases); index 1% high and 3% (34 cases); dielectric constant κ 3% low and 37% (76 cases); Tauc gap 13% low and 23% (31 cases, and 1 with no value). Over amorphous materials of all sorts, they were 1% high and 2% for 50 bond lengths, and 1% high and 13% for 53 coordination numbers. No formation energy or thermal conductivity was compared.", "properties": {"density": {"bar": "met", "least_change_taken_as_resolved": "12%"}, "Young's modulus": {"bar": "missed, with an error in a change of 21% (23% among films), against a bar of 11% and 64% for predicting no change", "least_change_taken_as_resolved": "26%"}, "refractive index": {"bar": "missed, with an error in a change of 4.1% among films, against a bar of 3.5% and 19% for predicting no change", "least_change_taken_as_resolved": "7%"}, "dielectric constant κ": {"bar": "missed, with an error in a change of 37% (45% among films), against a bar of 15% and 90% for predicting no change", "least_change_taken_as_resolved": "57%"}, "Tauc gap": {"bar": "missed, with an error in a change of 23%, against a bar of 9% and 39% for predicting no change", "least_change_taken_as_resolved": "26%"}, "mean bond length": {"bar": "missed, with an error in a change of 2.7% among films, against a bar of 2% and 22% for predicting no change", "least_change_taken_as_resolved": "4%"}, "mean coordination number": {"bar": "missed, with an error in a change of 13% (15% among films), against a bar of 10% and 69% for predicting no change", "least_change_taken_as_resolved": "17%"}}}, "atoms_in_the_cell": {"La": 6, "Nb": 8, "O": 71, "Ti": 9, "W": 8}, "density_g_per_cm3": 5.358, "youngs_modulus_gpa": 77.138, "mean_coordination": 5.968, "mean_bond_length_angstrom": 2.066, "formation_energy_ev_per_atom": -2.984, "bulk_modulus_gpa": 70.679, "shear_modulus_gpa": 29.261, "failures": [], "structure_from_the_learned_potential": {"cubic_cell_side_angstrom": 11.491, "positions_angstrom": {"La": [[2.027, 11.32, 9.576], [3.933, 10.589, 6.043], [8.881, 0.031, 8.899], [6.504, 6.178, 4.045], [1.602, 10.625, 2.624], [9.209, 1.173, 2.501]], "Nb": [[8.079, 8.1, 7.586], [5.877, 0.829, 11.326], [5.858, 2.525, 2.454], [3.611, 6.63, 6.315], [0.394, 2.987, 0.217], [0.207, 3.595, 4.584], [11.395, 6.468, 6.766], [6.728, 5.02, 7.356]], "O": [[3.487, 9.205, 1.363], [8.374, 6.432, 0.538], [5.137, 1.19, 6.327], [10.891, 4.973, 5.631], [0.14, 10.598, 4.654], [8.554, 4.55, 7.613], [1.743, 1.908, 10.958], [7.75, 0.939, 5.964], [7.217, 6.678, 8.706], [8.26, 9.088, 9.337], [3.395, 9.216, 3.997], [3.73, 3.391, 2.177], [11.034, 10.853, 9.792], [11.173, 3.976, 10.358], [4.033, 2.982, 8.828], [3.226, 6.062, 9.276], [8.604, 4.829, 10.21], [10.623, 3.097, 3.251], [4.103, 6.601, 4.542], [8.687, 8.905, 5.667], [0.539, 1.158, 8.008], [4.558, 1.085, 2.161], [7.346, 10.072, 7.275], [9.522, 2.352, 8.887], [5.339, 5.582, 11.261], [7.317, 2.289, 3.703], [8.151, 8.876, 1.434], [10.361, 8.599, 2.987], [6.175, 10.379, 4.749], [4.753, 5.413, 7.176], [2.045, 1.524, 2.003], [0.948, 5.373, 3.607], [3.904, 8.307, 6.886], [6.458, 1.137, 9.563], [1.138, 10.407, 0.218], [2.652, 8.898, 9.817], [10.902, 6.406, 1.612], [8.942, 10.897, 11.228], [5.468, 7.712, 2.542], [7.122, 1.296, 1.315], [0.705, 7.325, 8.585], [10.749, 11.018, 1.772], [3.986, 0.653, 11.127], [11.205, 7.867, 5.573], [9.72, 7.365, 7.606], [8.608, 6.664, 3.208], [2.043, 3.167, 4.462], [10.415, 8.56, 0.181], [10.454, 2.01, 0.69], [10.156, 11.004, 6.888], [5.973, 4.513, 2.278], [11.013, 5.013, 8.124], [7.075, 6.823, 6.346], [1.438, 6.807, 11.428], [4.924, 2.562, 4.245], [6.609, 7.787, 10.912], [5.343, 2.703, 0.389], [2.763, 0.442, 4.4], [1.18, 4.361, 1.264], [3.272, 6.178, 1.868], [1.779, 6.164, 6.471], [6.229, 10.466, 11.354], [1.656, 10.673, 6.866], [4.004, 0.174, 8.305], [11.472, 1.827, 5.495], [6.147, 4.62, 9.264], [1.629, 7.799, 2.609], [8.954, 10.798, 4.122], [6.399, 2.955, 7.369], [6.691, 4.338, 5.468], [3.373, 4.011, 11.254]], "Ti": [[3.332, 2.115, 0.686], [7.571, 9.281, 11.141], [5.098, 1.625, 8.168], [7.035, 6.065, 10.513], [6.385, 2.398, 5.534], [3.142, 1.978, 3.595], [4.403, 4.851, 1.196], [4.328, 4.54, 9.716], [10.334, 9.288, 4.598]], "W": [[10.775, 10.292, 0.064], [9.235, 7.438, 1.755], [9.72, 4.105, 9.025], [1.986, 7.282, 9.812], [3.728, 8.068, 2.649], [1.135, 6.121, 2.027], [7.716, 10.665, 5.503], [0.25, 0.278, 6.503]]}}, "structure_relaxed_by_dft": {"cubic_cell_side_angstrom": 11.266, "positions_angstrom": {"La": [[1.986, 0.102, 9.242], [3.972, 10.119, 6.07], [8.708, 0.318, 8.425], [6.374, 5.85, 3.936], [1.594, 10.42, 2.437], [9.084, 1.112, 2.596]], "Nb": [[7.783, 7.841, 7.404], [5.814, 0.552, 11.149], [5.652, 2.336, 2.472], [3.551, 6.214, 6.366], [0.331, 2.784, 0.714], [0.085, 3.592, 4.274], [11.12, 6.286, 6.634], [6.748, 4.762, 7.327]], "O": [[3.589, 9.141, 1.284], [7.874, 6.034, 1.068], [4.954, 1.09, 6.224], [10.543, 4.768, 5.522], [0.241, 10.321, 4.408], [8.529, 4.447, 7.612], [1.671, 2.037, 10.825], [7.58, 0.648, 6.032], [6.928, 6.489, 8.552], [8.01, 9.128, 8.855], [3.316, 9.057, 3.953], [3.605, 3.329, 2.169], [10.806, 11.165, 9.44], [10.799, 3.895, 10.686], [3.94, 2.741, 8.729], [3.162, 6.023, 9.074], [8.692, 5.256, 10.067], [10.601, 3.188, 2.534], [4.082, 6.267, 4.618], [8.589, 8.783, 5.706], [1.028, 1.599, 7.229], [4.164, 0.988, 2.351], [6.474, 9.388, 6.666], [9.385, 2.422, 8.981], [5.175, 5.624, 11.038], [7.151, 2.109, 3.767], [8.085, 8.672, 1.47], [10.3, 8.341, 2.907], [5.941, 10.352, 4.249], [4.647, 4.962, 7.36], [1.742, 1.677, 2.015], [0.628, 5.509, 3.404], [3.721, 7.906, 6.937], [6.389, 0.941, 9.411], [1.069, 10.416, 0.081], [2.653, 8.951, 9.512], [10.552, 6.392, 1.24], [8.572, 11.014, 10.842], [5.463, 7.586, 2.595], [6.905, 1.047, 1.488], [0.669, 7.349, 8.276], [10.471, 10.677, 1.798], [3.879, 0.523, 11.001], [11.066, 7.688, 5.469], [9.431, 6.998, 7.435], [8.518, 6.665, 3.599], [1.905, 3.385, 4.407], [9.906, 8.856, 10.941], [10.345, 1.448, 0.472], [10.269, 11.08, 6.611], [5.88, 4.265, 2.193], [11.107, 4.802, 8.152], [6.842, 6.516, 6.196], [1.386, 6.941, 11.114], [4.731, 2.568, 4.268], [6.861, 7.66, 10.684], [5.24, 2.443, 0.483], [2.29, 0.663, 4.635], [1.355, 4.493, 1.143], [3.225, 6.15, 1.844], [1.72, 5.816, 6.365], [6.179, 10.033, 0.03], [1.68, 10.385, 6.805], [4.076, 11.206, 8.234], [10.943, 1.817, 4.8], [6.19, 4.3, 9.283], [1.633, 7.824, 2.433], [8.733, 10.437, 3.973], [6.486, 2.66, 7.35], [6.579, 4.099, 5.453], [3.431, 3.883, 10.98]], "Ti": [[3.247, 2.062, 0.657], [7.796, 9.188, 10.839], [5.039, 1.467, 8.07], [6.954, 5.927, 10.47], [6.26, 2.228, 5.504], [2.983, 2.034, 3.657], [4.283, 4.764, 1.133], [4.353, 4.441, 9.375], [10.19, 9.077, 4.49]], "W": [[10.484, 10.544, 11.191], [8.966, 7.187, 1.963], [9.771, 4.15, 9.136], [1.981, 7.337, 9.488], [3.726, 7.972, 2.559], [1.034, 6.166, 1.813], [7.368, 10.285, 5.254], [0.601, 0.378, 6.028]]}}, "run_times": ["melt and quench on the learned potential PET-MAD-S 1.6 (with VASP's single points, to correct its pressure), 6 runs (100 to 102 atoms): 7,732 to 8,349 s each on 4 vCPUs (AMD EPYC).", "r²SCAN+rVV10 relaxation in VASP, 6 runs (100 to 102 atoms): 1,163 to 3,963 s each on 16 vCPUs (AMD EPYC).", "r²SCAN response to a field in VASP, 4 runs (100 to 102 atoms): 2,377 to 7,745 s each on 16 vCPUs (AMD EPYC, Intel Xeon).", "r²SCAN+rVV10 force constants in VASP, 4 runs (100 to 102 atoms): 805 to 1,276 s each on 16 vCPUs (AMD EPYC, Intel Xeon).", "r²SCAN+rVV10 elastic constants in VASP, 6 runs (100 to 102 atoms): 1,255 to 8,012 s each on 16 vCPUs (AMD EPYC, Intel Xeon).", "HSE06 levels in VASP, 4 runs (100 to 102 atoms): 453 to 615 s each on 16 vCPUs (AMD EPYC).", "r²SCAN optical spectrum in VASP, 4 runs (100 to 102 atoms): 1,303 to 3,358 s each on 16 vCPUs (AMD EPYC).", "a step, with no result, 2 runs: 5,804 to 8,405 s each on 16 vCPUs (AMD EPYC, Intel Xeon)."]}